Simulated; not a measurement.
{"formula": "Ti2AlN", "space_group": "P6_3/mmc", "property": "the elastic constants, and the bulk, shear and Young's moduli", "method": {"name": "small strains, starting from the crystal as relaxed in optB86b-vdW", "program": "VASP 6.6.1", "run_in": "optB86b-vdW", "as_run": ["VASP strained the relaxed crystal, in optB86b-vdW."], "in_general": "The cell is strained slightly along each independent direction, its atoms are relaxed, and the elastic constants are read from the stresses, in the ground state's own method and magnetic order. The moduli are Hill's means for a dense polycrystal at 0 K. They say how a perfect crystal gives at first, and nothing of when it yields or breaks. Our DFT code, VASP or ABINIT gives the forces and stresses, and our own scripts fit the constants to them. Outside our DFT code they also relax the atoms, and they correct VASP's stress for its cutoff."}, "notes": ["VASP strained the relaxed crystal, in optB86b-vdW."], "structure": {"cell": {"a": 2.978, "c": 13.579}, "sites": [["Ti", "4f", "1/3", "2/3", 0.5854], ["Al", "2c", "1/3", "2/3", 0.25], ["N", "2a", 0, 0, 0]], "relaxed_in": "optB86b-vdW", "starting_structure": "a calculated one from the Materials Project"}, "values": {"bulk_modulus_in_GPa": 161, "shear_modulus_in_GPa": 121, "Young's_modulus_in_GPa": 291}, "notes_on_the_results": {"notes": ["Elastic constants in GPa (atoms relaxed under strains of about 2%, x along a and y in the plane of a and b): C₁₁ = 319, C₁₂ = 70.9, C₁₃ = 94.3, C₃₃ = 294, C₄₄ = 130.", "A polycrystal, by Hill's mean: bulk modulus 161 GPa, shear modulus 121 GPa, Young's modulus 291 GPa, Poisson's ratio 0.20."]}, "run_times": {"this_calculation": ["The learned potential PET-OMat, finite-difference Hessian to precondition DFT's relaxation, 4 runs (8 atoms): 9 to 15 s each on 4 vCPUs (AMD EPYC), summing to 52 s.", "VASP, optB86b-vdW relaxation in a fixed cell for the elastic constants, 4 runs (8 atoms, 2,645 k-points, 3 steps): 4.9 to 31 min each on 16 vCPUs, summing to 70 min.", "Together these used 19 vCPU-hours."]}}